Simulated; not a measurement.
{"formula": "Ca2PdSn3", "space_group": "Cm", "property": "Mössbauer parameters", "of": {"nucleus": "119Sn"}, "method": {"name": "r²SCAN", "program": "dft", "known_error": "In our tests its isomer shifts missed 27 measured ones by 0.12 mm/s on average, and its splittings were typically a quarter off, and too large for tin(II)."}, "notes": ["The parameters are for atoms at rest. Velocities are for the γ ray of 23.87 keV. The splitting has the sign of eQVzz, for the excited level's tabulated quadrupole moment Q of −132 mb (Stone, IAEA, INDC(NDS)-0833, 2021). A site's number counts its element's sites in the structure's order.", "The isomer shift is against CaSnO₃ or SnO₂, from the density at the nucleus by a straight line that is fitted to the measured shifts of 27 sites. How well it ranks similar crystals hasn't been tested.", "Spin–orbit coupling is left out, which can move the gradients at and beside Sn. In our tests it moved some heavy elements' by next to nothing, and Bi's in Bi₂Se₃ by over half.", "Where the asymmetry is near 1, the signs and Vzz's axis say little."], "structure": {"cell": {"a": 10.998, "b": 4.898, "c": 7.669, "beta": 132.47}, "sites": [["Ca", "2a", 0, 0, 0], ["Ca", "2a", 0.0994, 0, 0.5949], ["Pd", "2a", 0.3632, 0, 0.552], ["Sn", "2a", 0.3778, 0, 0.2063], ["Sn", "2a", 0.6782, 0, 0.9541], ["Sn", "2a", 0.7201, 0, 0.4059]], "relaxed_in": "r²SCAN", "starting_structure": "a calculated one from the Alexandria database"}, "values": {"sites": {"Sn1": {"isomer_shift_mm_per_s": 2.14, "quadrupole_splitting_mm_per_s": -1.01, "Vzz_1e21_V_per_m2": 11.7, "asymmetry": 0.48, "Vzz_axis": "along b"}, "Sn2": {"isomer_shift_mm_per_s": 2.09, "quadrupole_splitting_mm_per_s": 0.92, "Vzz_1e21_V_per_m2": -9.84, "asymmetry": 0.9, "Vzz_axis": "at 28° to its shortest bond (to Pd)"}, "Sn3": {"isomer_shift_mm_per_s": 2.0, "quadrupole_splitting_mm_per_s": 1.92, "Vzz_1e21_V_per_m2": -20.7, "asymmetry": 0.88, "Vzz_axis": "along b"}}, "mean_isomer_shift_mm_per_s": 2.08}, "ground_state": {"method": "r²SCAN", "program": "dft", "energy_above_hull_meV_per_atom": 54, "magnetic_order": "none"}, "notes_on_the_results": {"notes": ["By Löwdin's projections, Sn1's valence shell holds 1.44 s and 2.85 p electrons, of which the p orbital along the axis of Vzz holds 0.84 electrons, and the two across it 1.00 each on average; Sn2's valence shell holds 1.44 s and 2.92 p electrons, of which the p orbital along the axis of Vzz holds 1.07 electrons, and the two across it 0.92 each on average; Sn3's valence shell holds 1.45 s and 2.93 p electrons, of which the p orbital along the axis of Vzz holds 1.16 electrons, and the two across it 0.88 each on average. These counts move charge from anions to cations, so they compare only between sites with like neighbours, and to about 0.03 electron. In our tests such counts followed large changes of a gradient, but not always those of about 10%. In a few test crystals an s electron was worth about +3.6 mm/s of shift, and a p electron −0.4."]}, "run_times": {"this_property": ["r²SCAN single point with electric field gradients, 2 runs (6 atoms): 21 s (1,296 k-points) and 45 s (2,808 k-points) on 16 vCPUs (AMD EPYC).", "r²SCAN single point (6 atoms, 576 k-points): 42 s on 4 vCPUs (AMD EPYC).", "Together these used 20 vCPU-minutes."]}}